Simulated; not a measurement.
{"formula": "CuInO2", "space_group": "P6_3/mmc", "property": "point defect", "of": {"defect": "interstitial O"}, "method": {"name": "HSE06 supercell at one k-point, with the atoms held where r²SCAN left them after a search in PBEsol, and corrected for its size", "program": "VASP 6.6.1, with our DFT code for the band gap and the permittivities, and pydefect 0.10.1 for the correction"}, "notes": ["Charges from +2 to −2 were calculated, in a supercell of 72 atoms whose images lie 9.9 Å apart. There, at one mean-value k-point, away from Γ, VASP relaxed 17 defect structures with PBEsol, and then, with r²SCAN, the best at each charge that the defect held. A relaxation stops, often at its first step in the second functional, once it is predicted to gain under 4 meV more in the first or 8 meV in the second, and that gain is counted. One that runs out of steps may have up to 50 meV left. The size correction (after Kumagai and Oba) uses a static permittivity of 6.7 to 9.0 by axis.", "Each charge's spin was chosen at a k-point that splits degenerate levels, and in PBEsol unless another came close there, so a higher one may be the true one. Only its likeliest places were calculated, so a lower one may have been missed. Only the nearest neighbours are listed, so longer bonds may be left out.", "The remaining notes are on the crystal's structure and ground state.", "r²SCAN binds monovalent Cu in oxides too weakly against divalent Cu and the metal, by about 0.1 eV for each Cu atom in our test against measurement. So it makes Cu₂O unstable against CuO and Cu, though the real one is stable.", "r²SCAN puts Cu's and Ag's filled d levels too high, so such a compound's gap is typically 0.8 to 1.5 eV too narrow, and can close."], "values": {"host_band_gap_eV": 1.68, "stable_charges": [1, 0], "transition_levels": [{"charges": "+1/0", "above_valence_band_eV": 0.67, "below_conduction_band_eV": 1.01}]}, "structure": {"cell": {"a": 3.307, "c": 11.545}, "sites": [["Cu", "2c", "1/3", "2/3", 0.25], ["In", "2a", 0, 0, 0], ["O", "4f", "1/3", "2/3", 0.0916]], "relaxed_in": "r²SCAN", "starting_structure": "a calculated one from the Open Quantum Materials Database"}, "ground_state": {"method": "r²SCAN", "program": "our DFT code", "energy_above_hull_meV_per_atom": 21, "magnetic_order": "none"}, "notes_on_the_results": {"notes": ["VASP then ran HSE06 on three of the defect's structures and on the perfect cell, with the atoms held. Those are the states that were stable in r²SCAN or might become so, and the hybrid hasn't tested any other charge. The valence-band top is the perfect cell's highest level, moved by r²SCAN's step from its k-point to the true top, and the gap of 1.7 eV is HSE06's by our DFT code.", "As the Fermi level rises through the gap, the defect's charge goes from +1 to 0. (+1/0) lies 0.67 eV above the valence-band top and 1.01 eV below the conduction-band bottom. No negative state was found to be stable in the gap (though the crossing (0/−1) lies only 0.13 eV inside the conduction band).", "Counting from the valence-band top, the study from r²SCAN's energies, in the same gap, has (+1/0) at 0.59 eV.", "At a charge of 0, with two unpaired electrons and 84% of the atoms' spin on three Cu and one O, it has 3 Cu at 1.95 Å and 1 In at 2.43 Å. At a charge of +1, with one unpaired electron and 80% of the atoms' spin on three Cu, it has 3 Cu at 1.91 to 1.94 Å."], "on_the_method": {"known_error": "This sort of defect wasn't checked systematically, but donors' levels deeper than 0.1 eV were 0.3 eV from measured ones on average, and anion vacancies' 0.5 eV."}}, "run_times": {"this_property": ["Our DFT code, r²SCAN single point (8 atoms, 98 k-points): 5 s on 4 vCPUs (AMD EPYC).", "Our DFT code, HSE06 single point with band energies (8 atoms, 192 k-points, bands at 2 k-points): 37 s on 16 vCPUs (AMD EPYC).", "Our DFT code, r²SCAN single point with band energies (8 atoms, 243 k-points, bands at 4 k-points): 5 s on 4 vCPUs (AMD EPYC).", "Our DFT code, r²SCAN DFPT Γ-point phonons, permittivity and Born charges with their ground state (8 atoms, 300 k-points, further k-points of its own for the field's response): 36 s on 16 vCPUs (AMD EPYC).", "pydefect, finite-size charge corrections, 16 runs: 2 to 3 s each on 4 vCPUs, summing to 36 s.", "Its runs, timed or not, include those on the perfect crystal, and the semilocal search for the defect's structures."]}}